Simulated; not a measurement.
{"formula": "Ca5SnTe6", "space_group": "C2/m", "property": "surface energy and band edges", "of": {"face": "(1 0 1)", "terminations": ["Ca2Te2 (out of Ca5SnTe6), with Ca5SnTe6 at 2.25 Å beneath it as cut", "Ca3SnTe4 (out of Ca5SnTe6), with Ca5SnTe6 at 2.25 Å beneath it as cut"]}, "method": {"name": "r²SCAN+rVV10 on a slab, with HSE06 for the band edges that are marked so", "program": "dft", "known_error": "In our tests on ten faces, ionisation energies were on average 0.4 eV off in HSE06 and 0.8 in r²SCAN, and up to 1.1 and 1.7 too low (MgO), and seven faces' affinities 0.3 and 0.4 eV off on average, and up to 0.9 and 1.2; the surface energy is untested."}, "notes": ["The cut shares one plane's atoms unevenly between the two sides, and a face that ends in a whole plane can have very different values.", "The cut breaks 11.7 Ca–Te (3.17 to 3.19 Å) and 2.3 Sn–Te (3.18 Å) bonds per nm², for the two new faces together.", "The slab's two sides differ, so its energy and stress are their means, and any pair of numbers is in the order of the terminations.", "The slab is bare and stoichiometric. A learned potential (PET-OMat) chose its cut and starting positions, from which r²SCAN+rVV10 relaxed it, with its middle held. A reconstruction may have been missed.", "The values leave out spin–orbit coupling.", "The remaining notes are on the crystal's structure and ground state.", "The gap in r²SCAN+rVV10 is typically 20 to 30% too narrow, by our tests."], "values": {"mean_surface_energy_J_per_m2": 0.65, "ionisation_energy_eV": [4.45, 4.81], "electron_affinity_eV": [2.53, 2.89], "ionisation_energy_hse06_eV": [4.57, 4.94], "electron_affinity_hse06_eV": [2.3, 2.67], "mean_tensile_surface_stress_averaged_over_directions_N_per_m": 0.4, "outer_atoms_move_out_from_slab_middle_A": [{"Te": 0.07, "Ca": -0.28}, {"Te": 0.04, "Ca": -0.25, "Sn": -0.19}]}, "structure": {"cell": {"a": 7.788, "b": 13.488, "c": 7.787, "beta": 109.47}, "sites": [["Ca", "2a", 0, 0, 0], ["Ca", "4g", 0, 0.3348, 0], ["Ca", "4h", 0, 0.1671, 0.5], ["Sn", "2d", 0, 0.5, 0.5], ["Te", "4i", 0.2492, 0, 0.7496], ["Te", "8j", 0.2495, 0.1669, 0.2494]], "relaxed_in": "r²SCAN+rVV10", "starting_structure": "a calculated one from the Alexandria database", "slab": {"atoms": 96, "thickness_A": 18.0, "surface_cell": {"a": 12.72, "b": 13.49, "gamma": 90.0}}}, "ground_state": {"method": "r²SCAN+rVV10", "program": "dft", "energy_above_hull_meV_per_atom": 19, "magnetic_order": "none"}, "run_times": {"this_property": ["The learned potential PET-OMat, first guess at the structure, which DFT may not use (12 atoms): 10 s on 4 vCPUs (Intel Xeon).", "The learned potential PET-OMat, screening and relaxations of candidate slabs, 3 runs (at most 128 atoms): from 43 s (1 face) to 3.5 min (17 faces) on 16 vCPUs, summing to 5.2 min.", "r²SCAN+rVV10 relaxation in a fixed cell, 6 runs (4 k-points, cell with vacuum): from 36 s (48 atoms, 4 steps) to 1.9 min (96 atoms, 5 steps) on 16 vCPUs, summing to 6.6 min.", "r²SCAN+rVV10 single point, 10 runs (cell with vacuum): from 16 s (48 atoms, 2 k-points) to 2.8 min (96 atoms, 4 k-points) on 16 vCPUs, summing to 8.6 min.", "r²SCAN+rVV10 single point, 3 runs (12 atoms): from 11 s (32 k-points) to 45 s (44 k-points) on 4 vCPUs, summing to 81 s.", "r²SCAN+rVV10 single point with band energies, 3 runs (bands at 14 k-points, cell with vacuum): from 2.7 min (72 atoms, 4 k-points) to 6.9 min (96 atoms, 4 k-points) on 16 vCPUs, summing to 13 min.", "r²SCAN+rVV10 single point with band energies (12 atoms, 3×3×3 k-mesh, bands at 1 k-point): 22 s on 4 vCPUs (Intel Xeon).", "HSE06 single point with band energies (12 atoms, 3×3×3 k-mesh, bands at 6 k-points): 19 s on 16 vCPUs (AMD EPYC).", "HSE06 single point, 3 runs (cell with vacuum): from 62 s (48 atoms, 2 k-points) to 2.5 min (60 atoms, 1 k-point) on 16 vCPUs, summing to 4.6 min.", "Together these used 10 vCPU-hours.", "These runs were for 3 cuts of its faces together."]}}